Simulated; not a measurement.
{"formula": "LaPt2SnP", "space_group": "P4/nmm", "property": "relaxed structure and formation energy", "method": {"name": "r²SCAN", "program": "our DFT code", "known_error": "On compounds other than oxides and halides in our tests, it missed measured formation enthalpies by 0.06 eV per atom and volumes by 1.6% on average. Its competing phases and elements may have used any of our builds. Put on one zero, their energies agreed within 0.13 meV per atom in nine of ten, but about one magnetic run in fifty ended in another state."}, "notes": ["A learned potential took the relaxation's first steps, and DFT finished it. No distortion of lower symmetry was looked for, except any that an order of spins or orbitals brings, so the crystal may be unstable against one.", "The values with spin–orbit coupling rest on a further run, with no atom moved. All the others leave it out. In our tests on six compounds, our DFT code and VASP differed by 0.01 eV per atom on average in the coupling's effect on the formation energy.", "The hull is built from a list of measured and predicted phases of these elements, in the same method. Most of those were relaxed by a learned potential and then loosely by DFT, which in a few left the potential's cell as it was.", "In our tests the cohesive energies of 22 transition metals missed by 0.4 eV per atom on average, and a compound carries its elements' errors in proportion.", "The states at the Fermi level are averaged over about 0.1 eV.", "A label such as Pt1 counts that element's sites, in the structure's order.", "Our list of phases has no other structure of this formula, so none was compared.", "r²SCAN puts grey tin, the reference for Sn, about 0.1 eV per atom too far below white tin, the metal (against the real difference in Mehl et al., arXiv:2010.07168). So a metal's formation energy can be about 0.1 eV too high for each Sn atom, as our fit to measured intermetallics also finds, with a wide scatter. That changes its energy above the hull only where elemental Sn is a competing phase."], "structure": {"origin_choice": 2, "cell": {"a": 4.507, "c": 10.075}, "sites": [["La", "2c", 0.25, 0.25, 0.2676], ["Pt", "2a", 0.75, 0.25, 0], ["Pt", "2c", 0.25, 0.25, 0.591], ["Sn", "2c", 0.25, 0.25, 0.8589], ["P", "2b", 0.75, 0.25, 0.5]], "relaxed_in": "r²SCAN", "before_relaxation": {"source": "a calculated one from the Open Quantum Materials Database", "space_group": "P4/nmm", "origin_choice": 2, "cell": {"a": 4.525, "c": 10.137}, "sites": [["La", "2c", 0.25, 0.25, 0.2691], ["Pt", "2a", 0.75, 0.25, 0], ["Pt", "2c", 0.25, 0.25, 0.5917], ["Sn", "2c", 0.25, 0.25, 0.8577], ["P", "2b", 0.75, 0.25, 0.5]]}}, "values": {"formation_energy_eV_per_atom": -1.066, "energy_above_hull_meV_per_atom": 109, "cohesive_energy_eV_per_atom": 5.45, "band_gap_eV": 0.0, "states_at_fermi_level_per_eV_per_atom": 0.51, "unenhanced_sommerfeld_coefficient_mJ_per_K2_per_mol_of_atoms": 1.2, "density_g_per_cm3": 11.02, "volume_Å3_per_atom": 20.46, "magnetic_order": "none", "formation_energy_with_spin_orbit_eV_per_atom": -1.046, "band_gap_with_spin_orbit_eV": 0.0, "states_at_fermi_level_with_spin_orbit_per_eV_per_atom": 0.53, "dimensions_of_bonding": 3, "is_polar": false, "nearest_neighbours_Å": {"Pt–P": 2.43, "Pt–Sn": 2.66, "La–P": 3.25}, "neighbours": {"La": "4 P at 3.25 Å, 9 Pt (1 at 3.26, 4 at 3.49 and 4 at 3.51 Å) and 4 Sn at 3.43 Å [1 more Sn at 4.12 Å]", "Pt1": "4 Sn at 2.66 Å, 4 Pt at 3.19 Å and 4 La at 3.51 Å", "Pt2": "4 P at 2.43 Å, 1 Sn at 2.70 Å and 5 La (1 at 3.26 and 4 at 3.49 Å)", "Sn": "5 Pt (4 at 2.66 and 1 at 2.70 Å) and 4 La at 3.43 Å [1 more La at 4.12 Å]", "P": "4 Pt at 2.43 Å and 4 La at 3.25 Å [PPt₄La₄ triangular dodecahedron]"}, "lowest_mixture_of_other_formulas": [{"formula": "LaPtP", "space_group": "P6_3/mmc", "share_of_atoms": 0.6, "formation_energy_eV_per_atom": -1.553, "structure_is_from": "the Materials Project"}, {"formula": "PtSn", "space_group": "P6_3/mmc", "share_of_atoms": 0.4, "formation_energy_eV_per_atom": -0.607, "structure_is_from": "the Materials Project"}], "energy_above_that_mixture_meV_per_atom": 109}, "notes_on_the_results": {"notes": ["Through its 4 P, La shares a face with 1 Pt, edges with 4 La and 4 Pt, and corners with 4 La (La–P–La 88°) and 4 Pt. Through its 4 P, Pt2 shares a face with 1 La, edges with 4 La and 4 Pt, and corners with 4 La and 4 Pt (Pt–P–Pt 136°). That count leaves out Sn.", "The formation energy is relative to double hcp La, fcc Pt, grey Sn and black P (measured enthalpies usually start from red P or else from white P, which lies higher).", "No lower state came from starting with parallel or opposed spins."]}, "run_times": {"relaxation_and_ground_state": ["The learned potential PET-MAD, first guess at the structure, which DFT may not use (10 atoms): 11 s on 4 vCPUs (AMD EPYC).", "Our DFT code, r²SCAN single point, 9 runs (10 atoms): from 7 s (192 k-points, light settings) to 67 s (192 k-points, spin-polarised, light settings) on 4 vCPUs, summing to 3.4 min.", "Our DFT code, r²SCAN single point, 3 runs (20 atoms, spin-polarised, light settings): from 5 s (98 k-points) to 14 s (96 k-points) on 16 vCPUs (AMD EPYC), summing to 26 s.", "Our DFT code, r²SCAN relaxation (10 atoms, 192 k-points, 5 steps): 5 s on 16 vCPUs (AMD EPYC).", "Our DFT code, r²SCAN single point with band energies (10 atoms, 216 k-points, bands at 115 k-points): 6 s on 16 vCPUs (AMD EPYC).", "Our DFT code, r²SCAN single point with density of states (10 atoms, 147 k-points, 1,176-point k-mesh for the density of states): 5 s on 16 vCPUs (AMD EPYC).", "Our DFT code, r²SCAN+SOC single point with density of states (10 atoms, 147 k-points, 1,176-point k-mesh for the density of states): 14 s on 16 vCPUs (AMD EPYC).", "Together these used 29 vCPU-minutes."]}}